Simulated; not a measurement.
{"material": "amorphous Ga₀.₉La₀.₁O₁.₅ on GaN", "family": "amorphous insulators on GaN and silicon carbide", "design": {"channel": "GaN", "host": "Ga", "guest": "La", "share": 0.1, "nitrogen": 0}, "what": "one periodic stack of amorphous Ga₀.₉La₀.₁O₁.₅ and GaN(0001), with two interfaces", "formula": "Ga165La5H18N120O84", "method": "Quenched from the melt with the learned potential PET-MAD, and partly relaxed in r²SCAN with the channel's inner planes held. The barriers use this stack's line-up, HSE06 edges for the channel, and dielectric-dependent PBE0 edges for the vibrating glass. The channel is two mirrored halves, whose backs are capped with hydrogen and face each other across a gap.", "check_against_measurements": {"summary": "Barriers for holes were compared with 18 photoemission values from three groups, mostly of simple oxides on GaN. A change of insulator within one group's values was 0.63 eV off, against 1.03 eV for predicting no change, but among the metal oxides alone it was hardly better than predicting no change. Barriers for electrons failed the same check (1.6 eV off, no better than no change), and oxynitrides, the interface's own dipole and the other properties are unchecked.", "properties": {"barrier for holes": {"bar": "missed, with an error in a change of 0.63 eV, where 0.5 was allowed and predicting no change gives 1.03", "least_change_taken_as_resolved": "0.65 eV"}}, "failed": {"barrier for electrons": "an error in a change of 1.63 eV, against a bar of 0.50 and 1.60 for predicting no change"}}, "known_limit": "Against 12 measured cases on GaN and SiC, ten of this method's conduction edges were within about 0.8 eV, as often high as low. MgO's was about 3 eV too low, and that of an oxide of Al and Ti 1.5 eV too high. So a change in the barrier for electrons between insulators was no better than predicting none.", "caveats": ["By our own rule, a cell is partly crystallised if its cations' strongest Bragg peak is over half a perfect crystal's. Glassy ones have 0.15 to 0.4 of it, and some lie between.", "The hybrid's gaps of these glasses can miss those of real films by about 2 eV either way. Silica's is 9.9 eV against a measured 8.9 (Afanas'ev and Stesmans, 2000), and MgO's barriers on GaN are 2.3 eV for holes and 0.1 for electrons, against a measured 1.2 and 2.8 (Supardan and colleagues, 2019)."], "against_photoemission": "This very pair wasn't compared. In the check's Ga₂O₃ on GaN, the insulator's conduction edge over the channel's valence edge is 0.38 eV below one group's measured value, and the barrier for holes is within 0.1 eV of one group's measured value. This design may miss by another amount.", "quench_ps": 14.7, "partly_crystallised": false, "strongest_bragg_peak_of_the_cations": 0.205, "barriers_ev": {"electrons": 1.328, "holes": 0.439}, "r2scan_gap_at_one_k_point_ev": 1.791, "largest_force_left_ev_angstrom": 0.117, "structure_from_learned_potential": {"lattice_angstrom": [[9.567, 5.524, 0.0], [-9.567, 5.524, 0.0], [0.0, 0.0, 46.824]], "sites_fractional": [["Ga", 0.9971, 0.4958, 0.6022], ["Ga", 0.1706, 0.83, 0.6001], ["Ga", 0.9994, 0.9947, 0.5965], ["Ga", 0.1653, 0.3288, 0.5976], ["Ga", 0.3348, 0.6634, 0.5978], ["Ga", 0.3337, 0.1603, 0.6005], ["Ga", 0.4996, 0.4958, 0.5983], ["Ga", 0.6642, 0.8276, 0.596], ["Ga", 0.4973, 0.9932, 0.5976], ["Ga", 0.6669, 0.3297, 0.5971], ["Ga", 0.8308, 0.6598, 0.5978], ["Ga", 0.833, 0.1615, 0.5992], ["N", 0.1654, 0.6604, 0.5862], ["N", 0.3327, 0.9965, 0.5851], ["N", 0.1677, 0.1621, 0.5849], ["N", 0.3334, 0.496, 0.5854], ["N", 0.4994, 0.8295, 0.5838], ["N", 0.4978, 0.3287, 0.5858], ["N", 0.6649, 0.6614, 0.5842], ["N", 0.8321, 0.9963, 0.5848], ["N", 0.6668, 0.1618, 0.5856], ["N", 0.8339, 0.4944, 0.5847], ["N", 0.0013, 0.8276, 0.586], ["N", 0.9972, 0.3295, 0.5862], ["Ga", 0.1658, 0.6655, 0.5443], ["Ga", 0.3327, 0.9997, 0.5437], ["Ga", 0.1676, 0.1664, 0.5435], ["Ga", 0.3336, 0.4997, 0.5435], ["Ga", 0.4996, 0.833, 0.5428], ["Ga", 0.4991, 0.3324, 0.5438], ["Ga", 0.6665, 0.6656, 0.543], ["Ga", 0.8333, 0.0002, 0.5431], ["Ga", 0.6669, 0.166, 0.5436], ["Ga", 0.8343, 0.4992, 0.5435], ["Ga", 0.0007, 0.8322, 0.5438], ["Ga", 0.9994, 0.3336, 0.5442], ["N", 0.0, 0.5, 0.5301], ["N", 0.1667, 0.8333, 0.5301], ["N", 0.0, 0.0, 0.5301], ["N", 0.1667, 0.3333, 0.5301], ["N", 0.3333, 0.6667, 0.5301], ["N", 0.3333, 0.1667, 0.5301], ["N", 0.5, 0.5, 0.5301], ["N", 0.6667, 0.8333, 0.5301], ["N", 0.5, 0.0, 0.5301], ["N", 0.6667, 0.3333, 0.5301], ["N", 0.8333, 0.6667, 0.5301], ["N", 0.8333, 0.1667, 0.5301], ["Ga", 0.0, 0.5, 0.4883], ["Ga", 0.1667, 0.8333, 0.4883], ["Ga", 0.0, 0.0, 0.4883], ["Ga", 0.1667, 0.3333, 0.4883], ["Ga", 0.3333, 0.6667, 0.4883], ["Ga", 0.3333, 0.1667, 0.4883], ["Ga", 0.5, 0.5, 0.4883], ["Ga", 0.6667, 0.8333, 0.4883], ["Ga", 0.5, 0.0, 0.4883], ["Ga", 0.6667, 0.3333, 0.4883], ["Ga", 0.8333, 0.6667, 0.4883], ["Ga", 0.8333, 0.1667, 0.4883], ["N", 0.1667, 0.6667, 0.4746], ["N", 0.3333, 1.0, 0.4746], ["N", 0.1667, 0.1667, 0.4746], ["N", 0.3333, 0.5, 0.4746], ["N", 0.5, 0.8333, 0.4746], ["N", 0.5, 0.3333, 0.4746], ["N", 0.6667, 0.6667, 0.4746], ["N", 0.8333, 1.0, 0.4746], ["N", 0.6667, 0.1667, 0.4746], ["N", 0.8333, 0.5, 0.4746], ["N", 0.0, 0.8333, 0.4746], ["N", 1.0, 0.3333, 0.4746], ["Ga", 0.1667, 0.6667, 0.4328], ["Ga", 0.3333, 1.0, 0.4328], ["Ga", 0.1667, 0.1667, 0.4328], ["Ga", 0.3333, 0.5, 0.4328], ["Ga", 0.5, 0.8333, 0.4328], ["Ga", 0.5, 0.3333, 0.4328], ["Ga", 0.6667, 0.6667, 0.4328], ["Ga", 0.8333, 1.0, 0.4328], ["Ga", 0.6667, 0.1667, 0.4328], ["Ga", 0.8333, 0.5, 0.4328], ["Ga", 0.0, 0.8333, 0.4328], ["Ga", 1.0, 0.3333, 0.4328], ["N", 0.0, 0.5, 0.4191], ["N", 0.1667, 0.8333, 0.4191], ["N", 0.0, 0.0, 0.4191], ["N", 0.1667, 0.3333, 0.4191], ["N", 0.3333, 0.6667, 0.4191], ["N", 0.3333, 0.1667, 0.4191], ["N", 0.5, 0.5, 0.4191], ["N", 0.6667, 0.8333, 0.4191], ["N", 0.5, 0.0, 0.4191], ["N", 0.6667, 0.3333, 0.4191], ["N", 0.8333, 0.6667, 0.4191], ["N", 0.8333, 0.1667, 0.4191], ["Ga", 0.0, 0.5, 0.3773], ["Ga", 0.1667, 0.8333, 0.3773], ["Ga", 0.0, 0.0, 0.3773], ["Ga", 0.1667, 0.3333, 0.3773], ["Ga", 0.3333, 0.6667, 0.3773], ["Ga", 0.3333, 0.1667, 0.3773], ["Ga", 0.5, 0.5, 0.3773], ["Ga", 0.6667, 0.8333, 0.3773], ["Ga", 0.5, 0.0, 0.3773], ["Ga", 0.6667, 0.3333, 0.3773], ["Ga", 0.8333, 0.6667, 0.3773], ["Ga", 0.8333, 0.1667, 0.3773], ["N", 0.1667, 0.6667, 0.3637], ["N", 0.3333, 1.0, 0.3637], ["N", 0.1667, 0.1667, 0.3637], ["N", 0.3333, 0.5, 0.3637], ["N", 0.5, 0.8333, 0.3637], ["N", 0.5, 0.3333, 0.3637], ["N", 0.6667, 0.6667, 0.3637], ["N", 0.8333, 1.0, 0.3637], ["N", 0.6667, 0.1667, 0.3637], ["N", 0.8333, 0.5, 0.3637], ["N", 0.0, 0.8333, 0.3637], ["N", 1.0, 0.3333, 0.3637], ["H", 0.3333, 1.0, 0.3419], ["H", 0.1667, 0.1667, 0.3419], ["H", 0.3333, 0.5, 0.3419], ["H", 0.5, 0.8333, 0.3419], ["H", 0.6667, 0.6667, 0.3419], ["H", 0.6667, 0.1667, 0.3419], ["H", 0.8333, 0.5, 0.3419], ["H", 0.0, 0.8333, 0.3419], ["H", 1.0, 0.3333, 0.3419], ["Ga", 0.999, 0.4943, 0.0007], ["Ga", 0.1668, 0.8322, 0.0002], ["Ga", 0.9951, 0.9936, 0.999], ["Ga", 0.1697, 0.3347, 0.0002], ["Ga", 0.3387, 0.668, 0.9993], ["Ga", 0.3326, 0.1602, 0.9997], ["Ga", 0.499, 0.4938, 0.0005], ["Ga", 0.6658, 0.8325, 0.0012], ["Ga", 0.4984, 0.9975, 0.0016], ["Ga", 0.6628, 0.3284, 0.0025], ["Ga", 0.8349, 0.6646, 0.0009], ["Ga", 0.8355, 0.162, 0.9996], ["N", 0.1674, 0.6637, 0.012], ["N", 0.331, 0.9963, 0.0147], ["N", 0.1647, 0.163, 0.0115], ["N", 0.3355, 0.5003, 0.0138], ["N", 0.4991, 0.8315, 0.0149], ["N", 0.4958, 0.3276, 0.0147], ["N", 0.6662, 0.6629, 0.0128], ["N", 0.8344, 0.9978, 0.0144], ["N", 0.6694, 0.1639, 0.0133], ["N", 0.8331, 0.4967, 0.0142], ["N", 0.0002, 0.8314, 0.014], ["N", 0.0007, 0.3296, 0.0138], ["Ga", 0.1673, 0.6666, 0.0549], ["Ga", 0.333, 0.9998, 0.0559], ["Ga", 0.1663, 0.1659, 0.0546], ["Ga", 0.3337, 0.5004, 0.0554], ["Ga", 0.4997, 0.8328, 0.0559], ["Ga", 0.499, 0.3325, 0.056], ["Ga", 0.6666, 0.6662, 0.0553], ["Ga", 0.8339, 0.0001, 0.0556], ["Ga", 0.6675, 0.166, 0.0555], ["Ga", 0.8337, 0.4999, 0.0558], ["Ga", 0.0003, 0.8336, 0.0555], ["Ga", 1.0, 0.3325, 0.0555], ["N", 0.0, 0.5, 0.0691], ["N", 0.1667, 0.8333, 0.0691], ["N", 0.0, 0.0, 0.0691], ["N", 0.1667, 0.3333, 0.0691], ["N", 0.3333, 0.6667, 0.0691], ["N", 0.3333, 0.1667, 0.0691], ["N", 0.5, 0.5, 0.0691], ["N", 0.6667, 0.8333, 0.0691], ["N", 0.5, 0.0, 0.0691], ["N", 0.6667, 0.3333, 0.0691], ["N", 0.8333, 0.6667, 0.0691], ["N", 0.8333, 0.1667, 0.0691], ["Ga", 0.0, 0.5, 0.1109], ["Ga", 0.1667, 0.8333, 0.1109], ["Ga", 0.0, 0.0, 0.1109], ["Ga", 0.1667, 0.3333, 0.1109], ["Ga", 0.3333, 0.6667, 0.1109], ["Ga", 0.3333, 0.1667, 0.1109], ["Ga", 0.5, 0.5, 0.1109], ["Ga", 0.6667, 0.8333, 0.1109], ["Ga", 0.5, 0.0, 0.1109], ["Ga", 0.6667, 0.3333, 0.1109], ["Ga", 0.8333, 0.6667, 0.1109], ["Ga", 0.8333, 0.1667, 0.1109], ["N", 0.1667, 0.6667, 0.1246], ["N", 0.3333, 1.0, 0.1246], ["N", 0.1667, 0.1667, 0.1246], ["N", 0.3333, 0.5, 0.1246], ["N", 0.5, 0.8333, 0.1246], ["N", 0.5, 0.3333, 0.1246], ["N", 0.6667, 0.6667, 0.1246], ["N", 0.8333, 1.0, 0.1246], ["N", 0.6667, 0.1667, 0.1246], ["N", 0.8333, 0.5, 0.1246], ["N", 0.0, 0.8333, 0.1246], ["N", 1.0, 0.3333, 0.1246], ["Ga", 0.1667, 0.6667, 0.1664], ["Ga", 0.3333, 1.0, 0.1664], ["Ga", 0.1667, 0.1667, 0.1664], ["Ga", 0.3333, 0.5, 0.1664], ["Ga", 0.5, 0.8333, 0.1664], ["Ga", 0.5, 0.3333, 0.1664], ["Ga", 0.6667, 0.6667, 0.1664], ["Ga", 0.8333, 1.0, 0.1664], ["Ga", 0.6667, 0.1667, 0.1664], ["Ga", 0.8333, 0.5, 0.1664], ["Ga", 0.0, 0.8333, 0.1664], ["Ga", 1.0, 0.3333, 0.1664], ["N", 0.0, 0.5, 0.1801], ["N", 0.1667, 0.8333, 0.1801], ["N", 0.0, 0.0, 0.1801], ["N", 0.1667, 0.3333, 0.1801], ["N", 0.3333, 0.6667, 0.1801], ["N", 0.3333, 0.1667, 0.1801], ["N", 0.5, 0.5, 0.1801], ["N", 0.6667, 0.8333, 0.1801], ["N", 0.5, 0.0, 0.1801], ["N", 0.6667, 0.3333, 0.1801], ["N", 0.8333, 0.6667, 0.1801], ["N", 0.8333, 0.1667, 0.1801], ["Ga", 0.0, 0.5, 0.2219], ["Ga", 0.1667, 0.8333, 0.2219], ["Ga", 0.0, 0.0, 0.2219], ["Ga", 0.1667, 0.3333, 0.2219], ["Ga", 0.3333, 0.6667, 0.2219], ["Ga", 0.3333, 0.1667, 0.2219], ["Ga", 0.5, 0.5, 0.2219], ["Ga", 0.6667, 0.8333, 0.2219], ["Ga", 0.5, 0.0, 0.2219], ["Ga", 0.6667, 0.3333, 0.2219], ["Ga", 0.8333, 0.6667, 0.2219], ["Ga", 0.8333, 0.1667, 0.2219], ["N", 0.1667, 0.6667, 0.2355], ["N", 0.3333, 1.0, 0.2355], ["N", 0.1667, 0.1667, 0.2355], ["N", 0.3333, 0.5, 0.2355], ["N", 0.5, 0.8333, 0.2355], ["N", 0.5, 0.3333, 0.2355], ["N", 0.6667, 0.6667, 0.2355], ["N", 0.8333, 1.0, 0.2355], ["N", 0.6667, 0.1667, 0.2355], ["N", 0.8333, 0.5, 0.2355], ["N", 0.0, 0.8333, 0.2355], ["N", 1.0, 0.3333, 0.2355], ["H", 0.3333, 1.0, 0.2573], ["H", 0.1667, 0.1667, 0.2573], ["H", 0.3333, 0.5, 0.2573], ["H", 0.5, 0.8333, 0.2573], ["H", 0.6667, 0.6667, 0.2573], ["H", 0.6667, 0.1667, 0.2573], ["H", 0.8333, 0.5, 0.2573], ["H", 0.0, 0.8333, 0.2573], ["H", 1.0, 0.3333, 0.2573], ["La", 0.0825, 0.396, 0.6747], ["O", 0.4437, 0.1741, 0.7883], ["Ga", 0.1337, 0.1085, 0.836], ["O", 0.9555, 0.5182, 0.8693], ["Ga", 0.8229, 0.4836, 0.948], ["Ga", 0.5175, 0.6666, 0.6539], ["O", 0.5207, 0.7147, 0.6915], ["O", 0.8048, 0.1303, 0.6405], ["O", 0.1298, 0.0097, 0.8009], ["O", 0.4612, 0.3466, 0.7019], ["O", 0.7222, 0.8574, 0.8518], ["O", 0.3977, 0.5184, 0.9078], ["O", 0.2884, 0.4607, 0.7015], ["Ga", 0.8951, 0.4385, 0.7357], ["O", 0.208, 0.6447, 0.6801], ["O", 0.2192, 0.8654, 0.7629], ["Ga", 0.506, 0.856, 0.9418], ["O", 0.9807, 0.7692, 0.9055], ["O", 0.986, 0.1455, 0.8379], ["Ga", 0.4019, 0.8846, 0.8776], ["O", 0.3555, 0.1531, 0.9604], ["Ga", 0.4944, 0.3189, 0.9435], ["O", 0.4591, 0.5203, 0.8425], ["Ga", 0.2632, 0.1649, 0.7809], ["O", 0.1108, 0.4051, 0.8038], ["Ga", 0.6112, 0.488, 0.8324], ["O", 0.0833, 0.8872, 0.7087], ["O", 0.9896, 0.4901, 0.6411], ["La", 0.7217, 0.2881, 0.8702], ["O", 0.2109, 0.7902, 0.8679], ["O", 0.0336, 0.3434, 0.9062], ["O", 0.4756, 0.9839, 0.963], ["La", 0.541, 0.7876, 0.8158], ["O", 0.9667, 0.4586, 0.961], ["O", 0.4739, 0.0714, 0.7384], ["O", 0.4774, 0.2745, 0.9063], ["O", 0.2187, 0.0119, 0.9102], ["O", 0.6509, 0.9306, 0.9153], ["O", 0.6643, 0.8615, 0.9632], ["O", 0.289, 0.667, 0.7442], ["O", 0.3945, 0.8999, 0.6919], ["O", 0.7092, 0.386, 0.7408], ["O", 0.7396, 0.8679, 0.7821], ["Ga", 0.0647, 0.7686, 0.7402], ["Ga", 0.3471, 0.5094, 0.9436], ["O", 0.9564, 0.9521, 0.9596], ["O", 0.6587, 0.9445, 0.7286], ["Ga", 0.1619, 0.1583, 0.65], ["O", 0.4605, 0.7663, 0.8657], ["O", 0.671, 0.8211, 0.6361], ["Ga", 0.8726, 0.5997, 0.8881], ["O", 0.4706, 0.4592, 0.9611], ["Ga", 0.6282, 0.4799, 0.7208], ["Ga", 0.9996, 0.8263, 0.9431], ["Ga", 0.6606, 0.4763, 0.6534], ["O", 0.9125, 0.021, 0.9043], ["Ga", 0.1348, 0.841, 0.7997], ["Ga", 0.8189, 0.9887, 0.94], ["O", 0.163, 0.8531, 0.9605], ["Ga", 0.8222, 0.9725, 0.6523], ["O", 0.944, 0.3185, 0.7183], ["Ga", 0.4273, 0.1069, 0.8323], ["O", 0.953, 0.7482, 0.7721], ["O", 0.2596, 0.1703, 0.742], ["O", 0.179, 0.2221, 0.8741], ["O", 0.2736, 0.0741, 0.8555], ["Ga", 0.0072, 0.0022, 0.7091], ["Ga", 0.1988, 0.5246, 0.7707], ["Ga", 0.2819, 0.4443, 0.8206], ["Ga", 0.3259, 0.6426, 0.7086], ["O", 0.161, 0.3137, 0.6366], ["O", 0.7176, 0.4594, 0.7983], ["Ga", 0.3082, 0.1852, 0.8896], ["O", 0.1307, 0.1555, 0.688], ["O", 0.1885, 0.8226, 0.6392], ["Ga", 0.3352, 0.8135, 0.6571], ["Ga", 0.6447, 0.1505, 0.6522], ["O", 0.3752, 0.6844, 0.6369], ["Ga", 0.0076, 0.3283, 0.9431], ["O", 0.4998, 0.4306, 0.7544], ["O", 0.7112, 0.6816, 0.7354], ["O", 0.186, 0.3608, 0.7529], ["O", 0.9967, 0.4948, 0.7689], ["O", 0.8711, 0.1606, 0.96], ["La", 0.9922, 0.6816, 0.6706], ["Ga", 0.4129, 0.984, 0.7739], ["Ga", 0.5559, 0.0131, 0.7121], ["O", 0.9849, 0.6102, 0.7179], ["Ga", 0.6843, 0.8037, 0.7134], ["O", 0.7362, 0.5393, 0.6878], ["O", 0.7073, 0.6719, 0.812], ["Ga", 0.1271, 0.8931, 0.8788], ["O", 0.5185, 0.5105, 0.6391], ["O", 0.9903, 0.0057, 0.6364], ["O", 0.381, 0.8809, 0.9165], ["O", 0.6555, 0.3478, 0.9632], ["O", 0.8636, 0.6586, 0.9614], ["O", 0.0095, 0.8911, 0.85], ["Ga", 0.3872, 0.5792, 0.8736], ["Ga", 0.7303, 0.0089, 0.7657], ["Ga", 0.8235, 0.7759, 0.8433], ["O", 0.312, 0.1459, 0.6397], ["O", 0.8331, 0.9048, 0.6876], ["O", 0.7687, 0.4545, 0.9118], ["O", 0.2211, 0.5189, 0.8531], ["O", 0.497, 0.9883, 0.637], ["O", 0.359, 0.5943, 0.7948], ["Ga", 0.3255, 0.9843, 0.9402], ["O", 0.8726, 0.184, 0.7758], ["Ga", 0.3328, 0.3624, 0.7295], ["O", 0.5167, 0.05, 0.8592], ["Ga", 0.7801, 0.7313, 0.7743], ["La", 0.3466, 0.1059, 0.7014], ["Ga", 0.121, 0.6119, 0.8511], ["Ga", 0.5868, 0.3411, 0.7724], ["Ga", 0.9462, 0.2485, 0.8132], ["O", 0.2672, 0.2705, 0.8122], ["O", 0.5699, 0.976, 0.7849], ["O", 0.6356, 0.1685, 0.6895], ["O", 0.8455, 0.3312, 0.8242], ["Ga", 0.0024, 0.2341, 0.7458], ["O", 0.9429, 0.0503, 0.7392], ["O", 0.8141, 0.6315, 0.636], ["Ga", 0.7454, 0.9655, 0.8819], ["O", 0.1782, 0.3743, 0.9609], ["O", 0.0545, 0.6594, 0.8174], ["O", 0.5464, 0.3015, 0.842], ["Ga", 0.9023, 0.4905, 0.8022], ["O", 0.8114, 0.1485, 0.8733], ["O", 0.3747, 0.6764, 0.9596], ["O", 0.6505, 0.3142, 0.6371], ["O", 0.7511, 0.6007, 0.8611], ["Ga", 0.0025, 0.1985, 0.8825], ["O", 0.3322, 0.9295, 0.812]]}, "structure_after_r2scan": {"lattice_angstrom": [[9.567, 5.524, 0.0], [-9.567, 5.524, 0.0], [0.0, 0.0, 46.824]], "sites_fractional": [["Ga", 0.9971, 0.5005, 0.6025], ["Ga", 0.1703, 0.8342, 0.6002], ["Ga", 0.999, 0.9987, 0.5969], ["Ga", 0.1648, 0.3337, 0.5976], ["Ga", 0.3346, 0.6681, 0.5983], ["Ga", 0.3328, 0.1643, 0.6011], ["Ga", 0.4993, 0.5003, 0.599], ["Ga", 0.6643, 0.8312, 0.5966], ["Ga", 0.4979, 0.9978, 0.598], ["Ga", 0.6667, 0.3347, 0.5976], ["Ga", 0.8312, 0.6639, 0.598], ["Ga", 0.8326, 0.166, 0.5994], ["N", 0.1658, 0.6647, 0.5862], ["N", 0.3332, 0.0011, 0.5853], ["N", 0.1672, 0.1661, 0.5851], ["N", 0.3338, 0.5008, 0.5855], ["N", 0.4999, 0.8338, 0.5841], ["N", 0.4972, 0.3328, 0.5861], ["N", 0.6648, 0.6651, 0.5843], ["N", 0.8318, 0.0, 0.5849], ["N", 0.6667, 0.1666, 0.5857], ["N", 0.8338, 0.4984, 0.5848], ["N", 0.0013, 0.8319, 0.586], ["N", 0.9965, 0.3335, 0.5861], ["Ga", 0.1658, 0.6659, 0.5445], ["Ga", 0.3328, 0.0003, 0.544], ["Ga", 0.1677, 0.1669, 0.5437], ["Ga", 0.3338, 0.5005, 0.5437], ["Ga", 0.4997, 0.8335, 0.5431], ["Ga", 0.499, 0.3329, 0.5441], ["Ga", 0.6665, 0.666, 0.5432], ["Ga", 0.8332, 0.0006, 0.5433], ["Ga", 0.6669, 0.1666, 0.5438], ["Ga", 0.8343, 0.4997, 0.5438], ["Ga", 0.0007, 0.8328, 0.544], ["Ga", 0.9991, 0.3341, 0.5443], ["N", 0.0, 0.5, 0.5301], ["N", 0.1667, 0.8333, 0.5301], ["N", 0.0, 0.0, 0.5301], ["N", 0.1667, 0.3333, 0.5301], ["N", 0.3333, 0.6667, 0.5301], ["N", 0.3333, 0.1667, 0.5301], ["N", 0.5, 0.5, 0.5301], ["N", 0.6667, 0.8333, 0.5301], ["N", 0.5, 0.0, 0.5301], ["N", 0.6667, 0.3333, 0.5301], ["N", 0.8333, 0.6667, 0.5301], ["N", 0.8333, 0.1667, 0.5301], ["Ga", 0.0, 0.5, 0.4883], ["Ga", 0.1667, 0.8333, 0.4883], ["Ga", 0.0, 0.0, 0.4883], ["Ga", 0.1667, 0.3333, 0.4883], ["Ga", 0.3333, 0.6667, 0.4883], ["Ga", 0.3333, 0.1667, 0.4883], ["Ga", 0.5, 0.5, 0.4883], ["Ga", 0.6667, 0.8333, 0.4883], ["Ga", 0.5, 0.0, 0.4883], ["Ga", 0.6667, 0.3333, 0.4883], ["Ga", 0.8333, 0.6667, 0.4883], ["Ga", 0.8333, 0.1667, 0.4883], ["N", 0.1667, 0.6667, 0.4746], ["N", 0.3333, 1.0, 0.4746], ["N", 0.1667, 0.1667, 0.4746], ["N", 0.3333, 0.5, 0.4746], ["N", 0.5, 0.8333, 0.4746], ["N", 0.5, 0.3333, 0.4746], ["N", 0.6667, 0.6667, 0.4746], ["N", 0.8333, 1.0, 0.4746], ["N", 0.6667, 0.1667, 0.4746], ["N", 0.8333, 0.5, 0.4746], ["N", 0.0, 0.8333, 0.4746], ["N", 1.0, 0.3333, 0.4746], ["Ga", 0.1667, 0.6667, 0.4328], ["Ga", 0.3333, 1.0, 0.4328], ["Ga", 0.1667, 0.1667, 0.4328], ["Ga", 0.3333, 0.5, 0.4328], ["Ga", 0.5, 0.8333, 0.4328], ["Ga", 0.5, 0.3333, 0.4328], ["Ga", 0.6667, 0.6667, 0.4328], ["Ga", 0.8333, 1.0, 0.4328], ["Ga", 0.6667, 0.1667, 0.4328], ["Ga", 0.8333, 0.5, 0.4328], ["Ga", 0.0, 0.8333, 0.4328], ["Ga", 1.0, 0.3333, 0.4328], ["N", 0.0, 0.5, 0.4191], ["N", 0.1667, 0.8333, 0.4191], ["N", 0.0, 0.0, 0.4191], ["N", 0.1667, 0.3333, 0.4191], ["N", 0.3333, 0.6667, 0.4191], ["N", 0.3333, 0.1667, 0.4191], ["N", 0.5, 0.5, 0.4191], ["N", 0.6667, 0.8333, 0.4191], ["N", 0.5, 0.0, 0.4191], ["N", 0.6667, 0.3333, 0.4191], ["N", 0.8333, 0.6667, 0.4191], ["N", 0.8333, 0.1667, 0.4191], ["Ga", 0.0, 0.5, 0.3773], ["Ga", 0.1667, 0.8333, 0.3773], ["Ga", 0.0, 0.0, 0.3773], ["Ga", 0.1667, 0.3333, 0.3773], ["Ga", 0.3333, 0.6667, 0.3773], ["Ga", 0.3333, 0.1667, 0.3773], ["Ga", 0.5, 0.5, 0.3773], ["Ga", 0.6667, 0.8333, 0.3773], ["Ga", 0.5, 0.0, 0.3773], ["Ga", 0.6667, 0.3333, 0.3773], ["Ga", 0.8333, 0.6667, 0.3773], ["Ga", 0.8333, 0.1667, 0.3773], ["N", 0.1667, 0.6667, 0.3637], ["N", 0.3333, 1.0, 0.3637], ["N", 0.1667, 0.1667, 0.3637], ["N", 0.3333, 0.5, 0.3637], ["N", 0.5, 0.8333, 0.3637], ["N", 0.5, 0.3333, 0.3637], ["N", 0.6667, 0.6667, 0.3637], ["N", 0.8333, 1.0, 0.3637], ["N", 0.6667, 0.1667, 0.3637], ["N", 0.8333, 0.5, 0.3637], ["N", 0.0, 0.8333, 0.3637], ["N", 1.0, 0.3333, 0.3637], ["H", 0.3333, 1.0, 0.3419], ["H", 0.1667, 0.1667, 0.3419], ["H", 0.3333, 0.5, 0.3419], ["H", 0.5, 0.8333, 0.3419], ["H", 0.6667, 0.6667, 0.3419], ["H", 0.6667, 0.1667, 0.3419], ["H", 0.8333, 0.5, 0.3419], ["H", 0.0, 0.8333, 0.3419], ["H", 1.0, 0.3333, 0.3419], ["Ga", 0.9994, 0.4989, 0.0008], ["Ga", 0.1677, 0.8374, 0.0002], ["Ga", 0.9958, 0.9986, 0.9991], ["Ga", 0.1707, 0.3393, 0.0001], ["Ga", 0.3395, 0.6725, 0.9995], ["Ga", 0.3345, 0.1651, 0.9997], ["Ga", 0.4995, 0.4984, 0.0006], ["Ga", 0.6666, 0.8372, 0.001], ["Ga", 0.4991, 0.0013, 0.0017], ["Ga", 0.6642, 0.3334, 0.0021], ["Ga", 0.8363, 0.6695, 0.001], ["Ga", 0.8363, 0.1666, 0.9997], ["N", 0.1681, 0.6683, 0.0122], ["N", 0.3319, 0.0007, 0.015], ["N", 0.1662, 0.1676, 0.0117], ["N", 0.3363, 0.5045, 0.014], ["N", 0.5002, 0.8354, 0.0151], ["N", 0.4975, 0.3324, 0.0148], ["N", 0.6671, 0.6673, 0.0129], ["N", 0.8352, 0.0023, 0.0146], ["N", 0.6702, 0.1685, 0.0134], ["N", 0.8339, 0.5011, 0.0144], ["N", 0.0012, 0.8362, 0.0142], ["N", 0.0019, 0.3341, 0.014], ["Ga", 0.1674, 0.6672, 0.0548], ["Ga", 0.333, 0.0002, 0.0558], ["Ga", 0.1664, 0.1665, 0.0545], ["Ga", 0.3337, 0.5009, 0.0554], ["Ga", 0.4997, 0.8333, 0.0559], ["Ga", 0.4991, 0.333, 0.0559], ["Ga", 0.6666, 0.6667, 0.0551], ["Ga", 0.834, 0.0005, 0.0556], ["Ga", 0.6676, 0.1666, 0.0554], ["Ga", 0.8336, 0.5004, 0.0558], ["Ga", 0.0004, 0.8342, 0.0555], ["Ga", 0.0001, 0.333, 0.0554], ["N", 0.0, 0.5, 0.0691], ["N", 0.1667, 0.8333, 0.0691], ["N", 0.0, 0.0, 0.0691], ["N", 0.1667, 0.3333, 0.0691], ["N", 0.3333, 0.6667, 0.0691], ["N", 0.3333, 0.1667, 0.0691], ["N", 0.5, 0.5, 0.0691], ["N", 0.6667, 0.8333, 0.0691], ["N", 0.5, 0.0, 0.0691], ["N", 0.6667, 0.3333, 0.0691], ["N", 0.8333, 0.6667, 0.0691], ["N", 0.8333, 0.1667, 0.0691], ["Ga", 0.0, 0.5, 0.1109], ["Ga", 0.1667, 0.8333, 0.1109], ["Ga", 0.0, 0.0, 0.1109], ["Ga", 0.1667, 0.3333, 0.1109], ["Ga", 0.3333, 0.6667, 0.1109], ["Ga", 0.3333, 0.1667, 0.1109], ["Ga", 0.5, 0.5, 0.1109], ["Ga", 0.6667, 0.8333, 0.1109], ["Ga", 0.5, 0.0, 0.1109], ["Ga", 0.6667, 0.3333, 0.1109], ["Ga", 0.8333, 0.6667, 0.1109], ["Ga", 0.8333, 0.1667, 0.1109], ["N", 0.1667, 0.6667, 0.1246], ["N", 0.3333, 1.0, 0.1246], ["N", 0.1667, 0.1667, 0.1246], ["N", 0.3333, 0.5, 0.1246], ["N", 0.5, 0.8333, 0.1246], ["N", 0.5, 0.3333, 0.1246], ["N", 0.6667, 0.6667, 0.1246], ["N", 0.8333, 1.0, 0.1246], ["N", 0.6667, 0.1667, 0.1246], ["N", 0.8333, 0.5, 0.1246], ["N", 0.0, 0.8333, 0.1246], ["N", 1.0, 0.3333, 0.1246], ["Ga", 0.1667, 0.6667, 0.1664], ["Ga", 0.3333, 1.0, 0.1664], ["Ga", 0.1667, 0.1667, 0.1664], ["Ga", 0.3333, 0.5, 0.1664], ["Ga", 0.5, 0.8333, 0.1664], ["Ga", 0.5, 0.3333, 0.1664], ["Ga", 0.6667, 0.6667, 0.1664], ["Ga", 0.8333, 1.0, 0.1664], ["Ga", 0.6667, 0.1667, 0.1664], ["Ga", 0.8333, 0.5, 0.1664], ["Ga", 0.0, 0.8333, 0.1664], ["Ga", 1.0, 0.3333, 0.1664], ["N", 0.0, 0.5, 0.1801], ["N", 0.1667, 0.8333, 0.1801], ["N", 0.0, 0.0, 0.1801], ["N", 0.1667, 0.3333, 0.1801], ["N", 0.3333, 0.6667, 0.1801], ["N", 0.3333, 0.1667, 0.1801], ["N", 0.5, 0.5, 0.1801], ["N", 0.6667, 0.8333, 0.1801], ["N", 0.5, 0.0, 0.1801], ["N", 0.6667, 0.3333, 0.1801], ["N", 0.8333, 0.6667, 0.1801], ["N", 0.8333, 0.1667, 0.1801], ["Ga", 0.0, 0.5, 0.2219], ["Ga", 0.1667, 0.8333, 0.2219], ["Ga", 0.0, 0.0, 0.2219], ["Ga", 0.1667, 0.3333, 0.2219], ["Ga", 0.3333, 0.6667, 0.2219], ["Ga", 0.3333, 0.1667, 0.2219], ["Ga", 0.5, 0.5, 0.2219], ["Ga", 0.6667, 0.8333, 0.2219], ["Ga", 0.5, 0.0, 0.2219], ["Ga", 0.6667, 0.3333, 0.2219], ["Ga", 0.8333, 0.6667, 0.2219], ["Ga", 0.8333, 0.1667, 0.2219], ["N", 0.1667, 0.6667, 0.2355], ["N", 0.3333, 1.0, 0.2355], ["N", 0.1667, 0.1667, 0.2355], ["N", 0.3333, 0.5, 0.2355], ["N", 0.5, 0.8333, 0.2355], ["N", 0.5, 0.3333, 0.2355], ["N", 0.6667, 0.6667, 0.2355], ["N", 0.8333, 1.0, 0.2355], ["N", 0.6667, 0.1667, 0.2355], ["N", 0.8333, 0.5, 0.2355], ["N", 0.0, 0.8333, 0.2355], ["N", 1.0, 0.3333, 0.2355], ["H", 0.3333, 1.0, 0.2573], ["H", 0.1667, 0.1667, 0.2573], ["H", 0.3333, 0.5, 0.2573], ["H", 0.5, 0.8333, 0.2573], ["H", 0.6667, 0.6667, 0.2573], ["H", 0.6667, 0.1667, 0.2573], ["H", 0.8333, 0.5, 0.2573], ["H", 0.0, 0.8333, 0.2573], ["H", 1.0, 0.3333, 0.2573], ["La", 0.0833, 0.4074, 0.6755], ["O", 0.4423, 0.1968, 0.7888], ["Ga", 0.1313, 0.1303, 0.8369], ["O", 0.9532, 0.5387, 0.8699], ["Ga", 0.8264, 0.4956, 0.9474], ["Ga", 0.5153, 0.6758, 0.6547], ["O", 0.5179, 0.7301, 0.6918], ["O", 0.8031, 0.1371, 0.6403], ["O", 0.129, 0.0323, 0.8018], ["O", 0.4612, 0.367, 0.703], ["O", 0.7272, 0.8884, 0.8509], ["O", 0.4046, 0.5421, 0.908], ["O", 0.2863, 0.4772, 0.7029], ["Ga", 0.8963, 0.4635, 0.7366], ["O", 0.2067, 0.6592, 0.6808], ["O", 0.2186, 0.8878, 0.7639], ["Ga", 0.5044, 0.8636, 0.9417], ["O", 0.9808, 0.788, 0.9057], ["O", 0.9857, 0.1715, 0.8393], ["Ga", 0.4006, 0.9032, 0.8776], ["O", 0.3619, 0.1636, 0.9607], ["Ga", 0.4983, 0.3304, 0.9435], ["O", 0.4583, 0.5417, 0.843], ["Ga", 0.2618, 0.1879, 0.7818], ["O", 0.1092, 0.4309, 0.8056], ["Ga", 0.6097, 0.5107, 0.8329], ["O", 0.0836, 0.9113, 0.7093], ["O", 0.9901, 0.4993, 0.6413], ["La", 0.7173, 0.3085, 0.87], ["O", 0.2103, 0.8099, 0.8684], ["O", 0.0412, 0.3651, 0.9071], ["O", 0.4744, 0.9892, 0.9635], ["La", 0.5412, 0.8114, 0.8153], ["O", 0.9664, 0.4666, 0.9614], ["O", 0.4711, 0.0922, 0.7385], ["O", 0.4778, 0.2913, 0.9063], ["O", 0.2209, 0.0279, 0.911], ["O", 0.6508, 0.9427, 0.916], ["O", 0.6648, 0.87, 0.9634], ["O", 0.2876, 0.6883, 0.7449], ["O", 0.3909, 0.9198, 0.6918], ["O", 0.7097, 0.4079, 0.7419], ["O", 0.7382, 0.8894, 0.7816], ["Ga", 0.0643, 0.7942, 0.7411], ["Ga", 0.3472, 0.5181, 0.9435], ["O", 0.9567, 0.9621, 0.96], ["O", 0.653, 0.9602, 0.7291], ["Ga", 0.1587, 0.1682, 0.6501], ["O", 0.4668, 0.7908, 0.8662], ["O", 0.6709, 0.8276, 0.6366], ["Ga", 0.8693, 0.6204, 0.8881], ["O", 0.4698, 0.4669, 0.9613], ["Ga", 0.6285, 0.5002, 0.7214], ["Ga", 0.0016, 0.8387, 0.9432], ["Ga", 0.6617, 0.4868, 0.654], ["O", 0.9119, 0.0389, 0.9045], ["Ga", 0.1349, 0.8641, 0.8006], ["Ga", 0.8182, 0.9984, 0.94], ["O", 0.1641, 0.8651, 0.961], ["Ga", 0.8209, 0.9814, 0.6526], ["O", 0.9492, 0.3463, 0.7193], ["Ga", 0.4253, 0.1282, 0.8329], ["O", 0.9518, 0.7718, 0.7728], ["O", 0.2562, 0.191, 0.7427], ["O", 0.1782, 0.2408, 0.8756], ["O", 0.2706, 0.0929, 0.8561], ["Ga", 0.0053, 0.0245, 0.7101], ["Ga", 0.1977, 0.5483, 0.7719], ["Ga", 0.2805, 0.4667, 0.8216], ["Ga", 0.3236, 0.659, 0.7097], ["O", 0.1578, 0.323, 0.6364], ["O", 0.717, 0.4834, 0.7993], ["Ga", 0.307, 0.2018, 0.8902], ["O", 0.1258, 0.1745, 0.6878], ["O", 0.188, 0.8328, 0.6391], ["Ga", 0.334, 0.8254, 0.6578], ["Ga", 0.6446, 0.1598, 0.6527], ["O", 0.374, 0.6938, 0.6374], ["Ga", 0.0083, 0.3372, 0.9435], ["O", 0.4994, 0.4531, 0.7554], ["O", 0.7104, 0.7006, 0.7356], ["O", 0.1874, 0.3838, 0.755], ["O", 0.9968, 0.5188, 0.7698], ["O", 0.8719, 0.1699, 0.9604], ["La", 0.9933, 0.6954, 0.6716], ["Ga", 0.4125, 0.0079, 0.7744], ["Ga", 0.5513, 0.0296, 0.7127], ["O", 0.9844, 0.6354, 0.719], ["Ga", 0.6806, 0.8216, 0.7141], ["O", 0.7367, 0.5529, 0.6883], ["O", 0.7047, 0.6952, 0.8124], ["Ga", 0.1269, 0.9131, 0.8788], ["O", 0.5184, 0.52, 0.6396], ["O", 0.9887, 0.0128, 0.6367], ["O", 0.38, 0.8911, 0.9167], ["O", 0.6594, 0.3592, 0.9632], ["O", 0.8683, 0.6692, 0.9618], ["O", 0.0072, 0.9131, 0.8508], ["Ga", 0.3905, 0.6031, 0.8739], ["Ga", 0.7317, 0.0327, 0.7656], ["Ga", 0.8216, 0.7989, 0.8435], ["O", 0.3094, 0.1556, 0.6402], ["O", 0.831, 0.9242, 0.6887], ["O", 0.7657, 0.4742, 0.9119], ["O", 0.2223, 0.5425, 0.8545], ["O", 0.4981, 0.997, 0.6373], ["O", 0.3578, 0.6173, 0.7958], ["Ga", 0.3262, 0.9946, 0.9402], ["O", 0.8732, 0.2077, 0.7768], ["Ga", 0.3329, 0.3833, 0.7312], ["O", 0.513, 0.0727, 0.8607], ["Ga", 0.778, 0.7519, 0.7747], ["La", 0.3444, 0.1263, 0.702], ["Ga", 0.1192, 0.6318, 0.8517], ["Ga", 0.5868, 0.3641, 0.7734], ["Ga", 0.9453, 0.273, 0.8141], ["O", 0.2635, 0.2922, 0.8131], ["O", 0.571, 0.0012, 0.7849], ["O", 0.6399, 0.1831, 0.6898], ["O", 0.8423, 0.3537, 0.8247], ["Ga", 0.0042, 0.2602, 0.747], ["O", 0.9413, 0.0764, 0.7396], ["O", 0.8152, 0.6395, 0.6362], ["Ga", 0.7431, 0.986, 0.8822], ["O", 0.1791, 0.3818, 0.9612], ["O", 0.0537, 0.6828, 0.8182], ["O", 0.5423, 0.3229, 0.8423], ["Ga", 0.9018, 0.515, 0.8029], ["O", 0.8089, 0.1716, 0.8761], ["O", 0.3754, 0.6839, 0.9601], ["O", 0.651, 0.3235, 0.6375], ["O", 0.7478, 0.6244, 0.8617], ["Ga", 0.0014, 0.2188, 0.8829], ["O", 0.3327, 0.9526, 0.8127]]}, "definitions": "The barrier for holes is the channel's valence edge less the insulator's, and that for electrons is the insulator's conduction edge less the channel's. By our own rule, the glass's valence edge passes over one filled level for every 20 anions, which in oxides usually puts it 0.2 to 0.7 eV under the highest, and with nitrogen can put it further. Its conduction edge passes over up to as many empty levels that are spread over fewer than ten atoms.", "run_times": ["r²SCAN and HSE06 on the channel's crystal (4 atoms): 11 s on 16 vCPUs (Intel Xeon).", "melt, quench and vibrations of the glass with PET-MAD, 6 runs (120 atoms): 1,755 to 3,401 s each on 4 vCPUs (AMD EPYC, Intel Xeon).", "r²SCAN relaxation of the glass in the DFT code, 6 runs (120 atoms): 153 to 1,069 s each on 16 vCPUs (AMD EPYC, Intel Xeon).", "levels of the glass in the DFT code, once with HSE06 and twice with dielectric-dependent PBE0, 6 runs (120 atoms): 466 to 1,657 s each on 16 vCPUs (AMD EPYC, Intel Xeon).", "melt and quench of the insulator on the channel with PET-MAD, 10 runs (302 atoms): 784 to 2,167 s each on 16 vCPUs (AMD EPYC, Intel Xeon).", "r²SCAN relaxation of the stack in the DFT code, 10 runs (392 atoms): 313 to 996 s each on 16 vCPUs (AMD EPYC, Intel Xeon)."]}